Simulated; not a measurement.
{"formula": "Li3V2O2(PO4)2", "space_group": "P-1", "property": "orbital make-up of the electronic states", "method": {"name": "r²SCAN+U (U = 1 eV on V), with Löwdin's projections of the states", "program": "our DFT code", "known_error": "In our tests on eleven compounds of Cr to Ni, VASP's U, which acts on other orbitals than our DFT code's, gave the d states 1 to 9 points more of the valence edge, in one made the lowest empty state another band's, and moved the d states' centre up by up to 0.4 eV and the anion's p down by up to 0.6 in the five where those were compared, while another choice of orbitals often changes a share by 10 to 60% of itself."}, "notes": ["Our DFT code projects the states on free atoms' orbitals, made orthogonal by Löwdin's method, and our own script averages over energy, so counts and shares are approximate.", "A shell's centre is the mean energy of the middle 80% of its filled states, over all its element's atoms, and its marks are the means around their 10% and 90% points. Its count includes its share of the bonds, so a formally empty shell has one too.", "What a shell has below the lowest energy that is counted, as in the 2s bands of N, O and F, is left out, so its count can be short.", "Energies are from the valence-band top, and states are counted down to −12 eV. A shell may have gaps between its marks, so its centre is a mean and needn't be a level. Weight in a distant band can pull a mark far out, and the centre too.", "The U lowers the filled states of the shell that it acts on and raises the empty ones, so these figures depend on its size.", "The shares of the highest filled and the lowest empty state are means over any states that are degenerate with them. Those within 0.3 eV can differ, since a flatter band nearby can outweigh that state.", "The rest of the states lies in shells that aren't named, such as most elements' outer s, or in no orbital, as between the atoms. Most metals' empty p shells aren't projected on, so their neighbours' counts and shares take in part of that weight.", "The remaining notes are on the crystal's structure and ground state.", "In our tests on oxides, the gap in r²SCAN with a U missed measured ones by 0.5 eV on average, and was about as often too wide as too narrow.", "r²SCAN+U can choose the wrong magnetic order, or give one to a crystal that really has none."], "caution": "The crystal's structure or ground state is in some doubt; see the notes after the results.", "values": {"filled_shells": {"V 3d": {"electrons_per_atom": 3.0, "centre_eV": -3.29, "lower_mark_eV": -6.9, "upper_mark_eV": -0.4}, "P 3p": {"electrons_per_atom": 1.0, "centre_eV": -7.24, "lower_mark_eV": -8.0, "upper_mark_eV": -4.5}, "O 2p": {"electrons_per_atom": 5.1, "centre_eV": -4.69, "lower_mark_eV": -8.0, "upper_mark_eV": -2.6}}, "shares_within_0.3_eV_of_the_valence_band_top_percent": {"V 3d": 75, "O 2p": 23, "the rest": 2}, "shares_within_0.3_eV_of_the_conduction_band_bottom_percent": {"V 3d": 79, "O 2p": 18, "the rest": 3}, "shares_of_the_highest_filled_state_percent": {"V 3d": 71, "O 2p": 27, "the rest": 2}, "shares_of_the_lowest_empty_state_percent": {"V 3d": 87, "O 2p": 11, "P 3p": 1, "the rest": 2}, "other_spins_edge_below_the_valence_band_top_eV": 2.16, "other_spins_edge_above_the_conduction_band_bottom_eV": 1.06, "top_and_bottom_have_opposite_spins": false}, "structure": {"cell": {"a": 5.207, "b": 5.24, "c": 6.958, "alpha": 106.31, "beta": 107.78, "gamma": 96.33}, "sites": [["Li", "1a", 0, 0, 0], ["Li", "2i", 0.2784, 0.4057, 0.3293], ["V", "1d", 0.5, 0, 0], ["V", "1f", 0.5, 0, 0.5], ["P", "2i", 0.1614, 0.3752, 0.7435], ["O", "2i", 0.1363, 0.7423, 0.4123], ["O", "2i", 0.172, 0.6822, 0.843], ["O", "2i", 0.2339, 0.2411, 0.9164], ["O", "2i", 0.3652, 0.3418, 0.62], ["O", "2i", 0.3877, 0.0555, 0.2462]], "relaxed_in": "r²SCAN+U (U = 1 eV on V)", "starting_structure": "a calculated one from the Open Quantum Materials Database"}, "ground_state": {"method": "r²SCAN+U", "program": "our DFT code", "energy_above_hull_meV_per_atom": 24, "magnetic_order": "ferromagnetic", "kind_of_order_is_decided_in_this_method": false}, "notes_on_the_results": {"notes": ["The remaining notes are on the crystal's structure and ground state.", "The magnetic order is undecided, since the lowest states are too close to rank with confidence.", "The gap depends on the order: in r²SCAN+U and on the same k-points, another state, with opposed spins and no net moment, has a gap that is 0.07 eV wider.", "The electrons with a U may settle in several states, and this is the lowest that a search found in this cell."]}, "run_times": {"this_property": ["Our DFT code, r²SCAN+U single point with density of states (17 atoms, 180 k-points, 1,188-point k-mesh for the density of states, spin-polarised): 2.4 min on 16 vCPUs (Intel Xeon)."]}}